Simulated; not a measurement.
{"formula": "TaWIr6", "space_group": "P-6m2", "property": "relaxed structure and formation energy", "method": {"name": "r²SCAN", "program": "dft", "known_error": "On alloys and other crystals with few anions or none in our tests, it missed measured formation enthalpies by 0.05 eV per atom and volumes by 1.5% on average. Its competing phases and elements may have used any of our builds. Put on one zero, their energies agreed within 0.13 meV per atom in nine of ten, but about one magnetic run in fifty ended in another state."}, "notes": ["A learned potential took the relaxation's first steps, and DFT finished it. No distortion of lower symmetry was looked for, except any that an order of spins or orbitals brings, so the crystal may be unstable against one.", "The values with spin–orbit coupling rest on a further run, with no atom moved. All the others leave it out.", "The hull is built from a list of measured and predicted phases of these elements, in the same method. Most of those were relaxed by a learned potential and then loosely by DFT, which in a few left the potential's cell as it was.", "In our tests the cohesive energies of 22 transition metals missed by 0.4 eV per atom on average, and a compound carries its elements' errors in proportion.", "The states at the Fermi level are averaged over about 0.1 eV.", "A label such as Ir1 counts that element's sites, in the structure's order.", "The formation energy is relative to bcc Ta, bcc W and fcc Ir.", "Our list of phases has no other structure of this formula, so none was compared."], "structure": {"cell": {"a": 5.528, "c": 4.419}, "sites": [["Ta", "1a", 0, 0, 0], ["W", "1d", "1/3", "2/3", 0.5], ["Ir", "3j", 0.4998, 0.5002, 0], ["Ir", "3k", 0.8302, 0.1698, 0.5]], "relaxed_in": "r²SCAN", "before_relaxation": {"source": "a calculated one from the Open Quantum Materials Database", "space_group": "P-6m2", "cell": {"a": 5.565, "c": 4.449}, "sites": [["Ta", "1a", 0, 0, 0], ["W", "1d", "1/3", "2/3", 0.5], ["Ir", "3j", 0.5001, 0.4999, 0], ["Ir", "3k", 0.8303, 0.1697, 0.5]]}}, "values": {"formation_energy_eV_per_atom": -0.561, "energy_above_hull_meV_per_atom": 0, "cohesive_energy_eV_per_atom": 7.89, "band_gap_eV": 0.0, "states_at_fermi_level_per_eV_per_atom": 0.42, "unenhanced_sommerfeld_coefficient_mJ_per_K2_per_mol_of_atoms": 0.98, "density_g_per_cm3": 21.55, "volume_Å3_per_atom": 14.62, "magnetic_order": "none", "formation_energy_with_spin_orbit_eV_per_atom": -0.555, "band_gap_with_spin_orbit_eV": 0.0, "states_at_fermi_level_with_spin_orbit_per_eV_per_atom": 0.41, "dimensions_of_bonding": 3, "is_polar": false, "nearest_neighbours_Å": {"Ir–Ir": 2.71, "W–Ir": 2.72, "Ta–Ir": 2.74}, "neighbours": {"Ta": "12 Ir (6 at 2.74 and 6 at 2.76 Å) [anticuboctahedron]", "W": "12 Ir (6 at 2.72 and 6 at 2.76 Å) [anticuboctahedron]", "Ir1": "8 Ir (4 at 2.72, 2 at 2.76 and 2 at 2.77 Å), 2 W at 2.72 Å and 2 Ta at 2.76 Å [anticuboctahedron]", "Ir2": "8 Ir (2 at 2.71, 4 at 2.72 and 2 at 2.82 Å), 2 Ta at 2.74 Å and 2 W at 2.76 Å [anticuboctahedron]"}, "shortest_distances_of_other_pairs_Å": {"Ta–W": 3.88}, "lowest_mixture_of_other_formulas": [{"formula": "TaIr3", "space_group": "Pm-3m", "share_of_atoms": 0.5, "formation_energy_eV_per_atom": -0.751, "structure_is_from": "the Materials Project"}, {"formula": "WIr3", "space_group": "P6_3/mmc", "share_of_atoms": 0.5, "formation_energy_eV_per_atom": -0.367, "structure_is_from": "the Materials Project"}], "energy_above_that_mixture_meV_per_atom": -1}, "notes_on_the_results": {"notes": ["The relaxed crystal is itself among the listed phases, one from OQMD.", "No lower state came from starting with parallel spins."]}, "run_times": {"relaxation_and_ground_state": ["The learned potential PET-MAD, first guess at the structure, which DFT may not use (8 atoms): 15 s on 4 vCPUs (AMD EPYC).", "r²SCAN single point, 5 runs (8 atoms): from 8 s (392 k-points, light settings) to 15 s (392 k-points, spin-polarised, light settings) on 4 vCPUs (AMD EPYC), summing to 62 s.", "r²SCAN relaxation (8 atoms, 441 k-points, 4 steps): 14 s on 4 vCPUs (AMD EPYC).", "r²SCAN relaxation (8 atoms, 891 k-points, 4 steps): 12 s on 16 vCPUs (AMD EPYC).", "r²SCAN single point with band energies (8 atoms, 441 k-points, bands at 166 k-points): 17 s on 4 vCPUs (AMD EPYC).", "r²SCAN single point with density of states (8 atoms, 189 k-points, 1,512-point k-mesh for the density of states): 15 s on 4 vCPUs (AMD EPYC).", "r²SCAN+SOC single point with density of states (8 atoms, 189 k-points, 1,512-point k-mesh for the density of states): 20 s on 16 vCPUs (AMD EPYC).", "Together these used 17 vCPU-minutes."]}}